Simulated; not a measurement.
{"formula": "EuSnF7", "space_group": "P2_1", "property": "magnetic ground state among collinear orders", "method": {"name": "r²SCAN", "program": "dft", "known_error": "On compounds whose moments are Eu's in our tests, it told rightly whether a magnet has a net moment or is an antiferromagnet in 40 of 65, gave a net moment to 25 of the 51 antiferromagnets, and gave moments to all 6 that have no magnetic order. Its competing phases and elements may have used one too. Put on one zero, their energies agreed within 0.13 meV per atom in nine of ten, but about one magnetic run in fifty ended in another state."}, "notes": ["The moments are spins alone, and a site's is that within a sphere whose radius is about 0.4 of its atom's shortest bond.", "The values with spin–orbit coupling rest on a further run, with no atom moved and the spins started along c. All the others leave it out.", "A real form can lie above another if it is made at high pressure or temperature. DFT can also misrank two forms, as r²SCAN puts rutile above anatase, and hcp Co above bcc.", "r²SCAN puts Eu's filled 4f levels too high, which narrows the gap of a compound of divalent Eu or closes it, and its volume can be 5% too small. It also binds trivalent Eu too weakly, by about 0.6 eV for each Eu atom beyond its usual error, in our test against measurement.", "Beside the open 4f shell of trivalent Ce, Eu or Yb, the gap in r²SCAN usually opens at the 4f levels, and was 4 to 8 times too narrow in our tests on five oxides.", "With spin–orbit coupling a gap in r²SCAN is usually too narrow, so it needn't be nearer the real one than the gap without."], "caution": "Some of these results are doubtful; see the notes after them.", "structure": {"cell": {"a": 6.092, "b": 5.708, "c": 8.239, "beta": 102.32}, "sites": [["Eu", "2a", 0.1575, 0, 0.1887], ["Sn", "2a", 0.3109, -0.0099, 0.7253], ["F", "2a", 0.0567, 0.2078, 0.7111], ["F", "2a", 0.0475, 0.3139, 0.0267], ["F", "2a", 0.1114, 0.7131, 0.7074], ["F", "2a", 0.2634, -0.0009, 0.4822], ["F", "2a", 0.3655, -0.0135, 0.9693], ["F", "2a", 0.4641, 0.7436, 0.2609], ["F", "2a", 0.4403, 0.2684, 0.2692]], "relaxed_in": "r²SCAN", "starting_structure": "a measured one from the Crystallography Open Database"}, "values": {"magnetic_order": "ferromagnetic", "kind_of_order_is_decided_in_this_method": false, "net_moment_μB_per_formula_unit": 6.0, "magnetisation_T": 0.5, "site_moments_μB": {"Eu": 5.86}, "with_spin_orbit": {"sizes_of_spin_moments_μB": {"Eu": 5.83}, "net_spin_moment_μB_per_formula_unit": 5.97}, "without_it_on_the_same_k_points": {"sizes_of_spin_moments_μB": {"Eu": 5.86}, "net_spin_moment_μB_per_formula_unit": 6.0}, "list_of_orders": [{"order": "parallel spins", "energy_meV_per_magnetic_atom": 0}, {"order": "spins opposed in none of the Eu–Eu pairs at 4.35 Å, all at 6.09 Å and none at 6.51 Å", "energy_meV_per_magnetic_atom": 0.1}, {"order": "spins opposed in none of the Eu–Eu pairs at 4.35 Å, none at 6.09 Å and all at 6.51 Å", "energy_meV_per_magnetic_atom": 0.1}, {"order": "spins opposed in none of the Eu–Eu pairs at 4.35 Å, all at 6.09 Å and all at 6.51 Å", "energy_meV_per_magnetic_atom": 0.1}, {"order": "spins opposed in all of the Eu–Eu pairs at 4.35 Å, none at 6.09 Å and none at 6.51 Å", "energy_meV_per_magnetic_atom": 1.3}]}, "ground_state": {"method": "r²SCAN", "program": "dft", "energy_above_hull_meV_per_atom": 8}, "notes_on_the_results": {"notes": ["By their coarse meshes of k-points, the list's energies can be several meV off.", "The crystal lies 8 meV per atom above another structure of this formula, one from the Materials Project in space group P2_1/c.", "Its Eu has a moment of about 6 μB, which marks it as trivalent, or nearly so. The real trivalent ion has no moment in its ground state, since its orbital moment, which is left out here, cancels its spin. r²SCAN also puts its one empty majority-spin 4f level at or just above the Fermi level, which closes any real gap or makes it far too narrow.", "The magnetic order is undecided, since the lowest states are too close to rank with confidence. One of them has opposed spins and no net moment, and the values are for another. The pairs that F bridges at over 140° are Eu–F–Eu at 4.35 Å (155°).", "This is the lowest state found from ten collinear starts. The list's distances and energies, per Eu, are from rougher runs with fewer k-points, on the structure relaxed from parallel spins. With the full k-points, and relaxed only where that promised a gain, the best other state lies 0.1 meV per Eu higher. In the rougher runs, an opposed order at +1.3 meV per Eu has a gap in r²SCAN that is 0.11 eV wider than parallel spins'. The list leaves out further states, from +0.7 up."]}}